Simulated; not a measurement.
{"formula": "La4SbAsS2", "space_group": "P2/m", "property": "electric field gradients and quadrupole couplings", "method": {"name": "r²SCAN+rVV10", "program": "dft", "known_error": "In our tests on 74 crystals, 83 quadrupole couplings of various elements lay typically 10% from the measured ones, and within 25% four times in five, though small ones can be far off."}, "notes": ["The gradients are for atoms at rest. Vzz is the tensor's principal value of largest size. A coupling is the size of eQVzz/h, for the isotope's tabulated quadrupole moment Q (Stone, IAEA, INDC(NDS)-0833, 2021). A site's number counts its element's sites in the structure's order.", "Spin–orbit coupling is left out, which can move the gradients at and beside Sb. In our tests it moved some heavy elements' by next to nothing, and Bi's in Bi₂Se₃ by over half."], "caution": "Some of these results are doubtful; see the notes after them.", "structure": {"cell": {"a": 7.433, "b": 4.337, "c": 7.537, "beta": 109.57}, "sites": [["La", "2m", 0.2571, 0, 0.7436], ["La", "2n", 0.2645, 0.5, 0.264], ["Sb", "1a", 0, 0, 0], ["As", "1f", 0, 0.5, 0.5], ["S", "1e", 0.5, 0.5, 0], ["S", "1g", 0.5, 0, 0.5]], "relaxed_in": "r²SCAN+rVV10", "starting_structure": "a calculated one from the Alexandria database"}, "values": {"sites": {"La1": {"Vzz_1e21_V_per_m2": 1.72, "asymmetry": 0.92, "isotope": "139La", "quadrupole_coupling_size_MHz": 8.56, "highest_NQR_line_MHz": 1.67}, "La2": {"Vzz_1e21_V_per_m2": 1.74, "asymmetry": 0.51, "isotope": "139La", "quadrupole_coupling_size_MHz": 8.65, "highest_NQR_line_MHz": 1.8}, "Sb": {"Vzz_1e21_V_per_m2": 1.72, "asymmetry": 0.6, "isotope": "121Sb", "quadrupole_coupling_size_MHz": 22.6, "highest_NQR_line_MHz": 6.39}, "As": {"Vzz_1e21_V_per_m2": 1.2, "asymmetry": 0.1, "Vzz_axis": "at 50° to its shortest bond (to La)", "isotope": "75As", "quadrupole_coupling_size_MHz": 9.0, "highest_NQR_line_MHz": 4.51}, "S1": {"Vzz_1e21_V_per_m2": -1.21, "asymmetry": 0.19, "isotope": "33S", "quadrupole_coupling_size_MHz": 2.02, "highest_NQR_line_MHz": 1.02}, "S2": {"Vzz_1e21_V_per_m2": -0.85, "asymmetry": 0.12, "isotope": "33S", "quadrupole_coupling_size_MHz": 1.43, "highest_NQR_line_MHz": 0.719}}}, "ground_state": {"method": "r²SCAN+rVV10", "program": "dft", "energy_above_hull_meV_per_atom": 34, "magnetic_order": "none"}, "notes_on_the_results": {"notes": ["By Löwdin's projections, As's p orbital along the axis of Vzz holds 1.31 electrons, and the two across it 1.32 each on average. These counts move charge from anions to cations, so they compare only between sites with like neighbours, and to about 0.03 electron. In our tests an imbalance of under 0.2 electron followed the gradient poorly.", "At La1, La2, Sb, S1 and S2, a coarser mesh of k-points may change the gradient by up to a quarter, or by 0.04 × 10²¹ V/m² where it is small.", "Where the asymmetry is near 1, Vzz's sign and axis say little."]}, "run_times": {"this_property": ["r²SCAN+rVV10 single point with electric field gradients, 2 runs (8 atoms): 18 s (864 k-points) and 36 s (1,760 k-points) on 16 vCPUs (AMD EPYC).", "r²SCAN+rVV10 single point (8 atoms, 384 k-points): 17 s on 16 vCPUs (AMD EPYC).", "Together these used 19 vCPU-minutes."]}}